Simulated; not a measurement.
{"formula": "InP", "space_group": "F-43m", "property": "point defect", "of": {"defect": "Zn on In's site"}, "method": {"name": "HSE06 supercell at one k-point, with the atoms relaxed from where r²SCAN+rVV10 left them after a search in PBEsol, and corrected for its size, with r²SCAN+rVV10's changes of energy in a larger supercell of 128 atoms", "program": "VASP 6.6.1, with our DFT code for the band gap and the permittivities, and pydefect 0.10.1 for the correction", "known_error": "Only two deep acceptors' levels were checked, which were 0.06 and 0.13 eV deeper than measured; those tests had no larger supercell and no relaxation in the hybrid."}, "notes": ["Charges from +1 to −1 were calculated, in a supercell of 54 atoms whose images lie 12.5 Å apart. There, at one mean-value k-point, away from Γ, VASP relaxed eight defect structures with PBEsol, and then, with r²SCAN+rVV10, the best at each charge that the defect held. A relaxation stops, often at its first step in the second functional, once it is predicted to gain under 4 meV more in the first or 8 meV in the second, and that gain is counted. One that runs out of steps may have up to 50 meV left. The size correction (after Kumagai and Oba) uses a static permittivity of 12.5.", "Only the nearest neighbours are listed, so longer bonds may be left out.", "A shallow level's depth isn't the hybrid's own, since the model takes its mass and permittivity from the study in r²SCAN."], "caution": "Some of these results are doubtful; see the notes after them.", "structure": {"cell": {"a": 5.886}, "sites": [["In", "4a", 0, 0, 0], ["P", "4c", 0.25, 0.25, 0.25]], "relaxed_in": "r²SCAN+rVV10", "starting_structure": "a measured one from the Crystallography Open Database"}, "values": {"host_band_gap_eV": 1.42, "stable_charges": [0, -1], "transition_levels": [{"charges": "0/-1", "above_valence_band_eV": 0.04, "below_conduction_band_eV": 1.37, "kind": "shallow acceptor"}]}, "measured": ["Measured on InP (F-43m): defect level above the valence band 43 meV, or 0.043 eV (for Zn, shallow acceptor binding energy).", "Measured on InP (F-43m): defect level above the valence band 47.3 meV, or 0.0473 eV (for Zn, acceptor, In site, free-to-bound luminescence).", "Measured on InP (F-43m): defect level above the valence band 47 meV (for Zn, acceptor, cation site, photoluminescence).", "Measured on InP (F-43m): defect level above the valence band 0.046 eV (for Zn, acceptor).", "Measured on InP (F-43m): defect level above the valence band 43 meV (for Zn, shallow acceptor binding energy).", "Measured on InP (F-43m): defect level above the valence band 46.4 meV (for Zn, acceptor, In site)."], "ground_state": {"method": "r²SCAN+rVV10", "program": "our DFT code", "energy_above_hull_meV_per_atom": 0, "magnetic_order": "none"}, "notes_on_the_results": {"notes": ["VASP then relaxed the perfect cell and three of the defect's structures in HSE06, on the same lattice but without dispersion forces. The perfect cell's atoms hardly moved. The valence-band top is the perfect cell's highest level, moved by r²SCAN's step from its k-point to the true top, and the gap of 1.4 eV is HSE06's by our DFT code.", "With r²SCAN+rVV10, VASP also relaxed the states that are stable or nearly so in a larger supercell, of 128 atoms whose images lie 16.6 Å apart, and corrected them likewise. That changed their energies by −0.02 eV at −1. HSE06 wasn't run in that cell, and its energies at those charges are given the same changes.", "As the Fermi level rises through the gap, the defect's charge goes from 0 to −1. (0/−1) is shallow: no deeper state of its hole was found, and a hydrogen-like model with a calculated band mass of 0.52 free-electron masses binds it by roughly 0.045 eV. No positive state was found to be stable in the gap (though the crossing (+1/−1) lies only 0.37 eV inside the valence band).", "Counting from the valence-band top, the study from r²SCAN+rVV10's energies, in the same gap, has (0/−1) shallow, about 0.045 eV from the valence-band top by a hydrogen-like model.", "At a charge of −1, it has 4 P at 2.42 Å, where In had 4 P at 2.55 Å.", "At a charge of +1 it can rearrange, but the best such structure that was found misses being stable by 0.79 eV where it comes nearest: it has 4 P at 2.33 to 2.46 Å, where In had 4 P at 2.55 Å, and lies 0.5 Å off the site, and 2 P atoms have moved 0.9 to 1.0 Å off their sites.", "In HSE06 some of the charge is in a band at a charge of 0, so that state is left out.", "The defect's own relaxation in HSE06 gained 0.03 eV at +1 and 0.01 eV at −1.", "These further numbers aren't settled. A state at a charge of 0 isn't counted, since some of the charge is in a band. If it is counted, then by HSE06's own states, at +1, 0 and −1, (0/−1) lies 0.19 eV above the valence-band top. The energy of so spread a hole depends on the cell. At its one k-point, the perfect crystal's highest filled level lies 0.09 eV below the valence-band top, and the hole gains up to 0.10 eV by exchange with itself.", "The remaining notes are on the crystal's structure and ground state.", "At its size, the gap in r²SCAN+rVV10 is typically 20 to 40% too narrow, by our tests, and can be under half the real one."]}, "run_times": {"this_property": ["Our DFT code, r²SCAN single point, 2 runs (2 atoms): 2 s (6×6×6 k-mesh) and 3 s (9×9×9 k-mesh) on 4 vCPUs (Intel Xeon).", "Our DFT code, r²SCAN single point with band energies, 3 runs (2 atoms): from 4 s (7×7×7 k-mesh, bands at 4 k-points) to 7 s (6×6×6 k-mesh, bands at 45 k-points) on 4 vCPUs, summing to 17 s.", "Our DFT code, HSE06 single point with band energies (2 atoms, 7×7×7 k-mesh, bands at 2 k-points): 11 s on 16 vCPUs (AMD EPYC).", "Our DFT code, r²SCAN DFPT Γ-point phonons, permittivity and Born charges with their ground state (2 atoms, 432 k-points, 2,000-point k-mesh for the density and further k-points of its own for the field's response): 14 s on 4 vCPUs (AMD EPYC).", "pydefect, finite-size charge corrections, 10 runs: 2 to 3 s each on 4 vCPUs, summing to 22 s.", "Its runs, timed or not, include those on the perfect crystal, and the semilocal search for the defect's structures."]}}